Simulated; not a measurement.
{"formula": "AgSbF6", "space_group": "Ia-3", "property": "point defect", "of": {"defect": "Si on Sb's site"}, "method": {"name": "r²SCAN supercell at one k-point, searched from several starting structures in PBEsol, corrected for its size, and set against HSE06's band edges", "program": "VASP 6.6.1, with our DFT code for the band edges and the permittivity, and pydefect 0.10.1 for the correction", "known_error": "Twenty-four acceptors' levels were 0.26 eV from measured ones on average, and mostly too deep; formation energies were 0.5 eV off for Schottky and Frenkel pairs, nearly all in halides, and a like calculation of neutral oxygen vacancies was 0.8 eV off."}, "notes": ["The band edges are HSE06's, by our DFT code, 3.7 eV apart. Aligned by the mean electrostatic potential, HSE06's valence-band top lies 1.08 eV below r²SCAN's, and its conduction-band bottom 0.55 eV above r²SCAN's, whose gap is 2.10 eV with the supercell's settings. These values leave out spin–orbit coupling, which narrows the ground state's gap by 0.15 eV. Unless it is said below, a deep level stays put while those edges move, so its depth changes by that edge's shift.", "Only the nearest neighbours are listed, so longer bonds may be left out.", "The remaining notes are on the crystal's structure and ground state.", "r²SCAN puts Cu's and Ag's filled d levels too high, so such a compound's gap is typically 1 to 2 eV too narrow, and can close.", "With spin–orbit coupling a gap in r²SCAN is usually too narrow, so it needn't be nearer the real one than the gap without."], "caution": "Some of these results are doubtful; see the notes after them.", "values": {"stable_charges": null, "transition_levels": null}, "structure": {"cell": {"a": 9.72}, "sites": [["Ag", "8a", 0, 0, 0], ["Sb", "8b", 0.25, 0.25, 0.25], ["F", "48e", 0.1039, 0.1361, 0.3118]], "relaxed_in": "r²SCAN", "starting_structure": "a measured one from the Crystallography Open Database"}, "ground_state": {"method": "r²SCAN", "program": "our DFT code", "energy_above_hull_meV_per_atom": 0, "magnetic_order": "none"}, "notes_on_the_results": {"notes": ["Charges from +1 to −1 were calculated, in a supercell of 64 atoms whose images lie 9.7 Å apart. There, at one mean-value k-point, away from Γ, VASP relaxed eleven defect structures with PBEsol, and then, with r²SCAN, the best at each charge that the defect held. A relaxation stops, often at its first step in the second functional, once it is predicted to gain under 4 meV more in the first or 8 meV in the second, and that gain is counted. One that runs out of steps may have up to 50 meV left. The size correction (after Kumagai and Oba) uses a static permittivity taken as 10.2. In our DFT code's perturbation theory with r²SCAN a polar vibration is too near zero in frequency to fix the permittivity, and that vibration is taken as real and very soft.", "The defect's levels aren't settled, since at a charge of +1 a run didn't finish or didn't settle.", "The study goes on without counting those runs of the defect, so none of the numbers below is settled. As the Fermi level rises through the gap, the defect's charge goes from 0 to −1. (0/−1) lies 1.54 eV above the valence-band top and 2.19 eV below the conduction-band bottom: its hole traps itself on a single Ag (one with 5 F neighbours). That comes from the closed shell's own orbital, counted from the band edge, which avoids the self-interaction that spreads such a carrier. This level moves with that edge, so HSE06's shift is no part of its depth.", "At a charge of −1, it has 6 F at 1.68 to 1.72 Å, where Sb had 6 F at 1.90 Å, and one Ag atom has moved 0.8 Å towards the defect's site. At a charge of 0 the defect has the trapped hole. 80% of its orbital is on one Ag, with 13% on one F nearby. The Ag's 5 bonds to F, of 2.44 to 2.66 Å, change by between −0.57 and +0.03 Å. The Ag moves 0.41 Å relative to those neighbours. Another bond of 1.72 Å, between one F and one Si, lengthens by 0.19 Å.", "Formation energy, not settled: −0.08 eV with the Fermi level in mid-gap (0.25 eV at the valence-band top and −1.95 eV at the conduction-band bottom), under the conditions of growth that favour the defect most, with chemical potentials, counted from the elements at 0 K, of −12.52 eV for Si and −9.44 eV for Sb, in equilibrium with solid AgF₂ from the Materials Project and solid SiF₄ from the Materials Project. Where the energy is below zero, the defect would form until it had moved the Fermi level.", "At a charge of 0 the defect can capture an electron from the conduction-band bottom, which frees 2.19 eV. Its luminescence isn't settled, since its levels aren't, so these numbers are only for information. The atoms then move, by 8.4 amu^½ Å in mass-weighted distance, and give 1.40 eV to phonons, so the emission peaks at 0.80 eV. Of that relaxation, 0.59 eV is the correction for the cell's size, mostly for the ions' polarisation beyond it. The motion and its forces are only those within the cell. By the forces that set off that motion, the phonons' mean energy is 49 meV, and so the Huang–Rhys factor is 29. That makes the band 0.62 eV wide at half its height in the cold, and 0.72 eV at 300 K. The two states' parabolas cross 0.11 eV up, which is the classical barrier to capture without light. Any error in HSE06's gap passes into these energies.", "At a charge of +1 at least one starting structure didn't settle, or rearranged the whole cell, and is left out.", "The remaining notes are on the crystal's structure and ground state.", "Learned potentials relaxed some other structures of this formula and put them higher, and DFT didn't calculate them, so one may still be lower.", "The ground state's band edges weren't searched for again with spin–orbit coupling, so its gap with that may be too wide."]}, "run_times": {"this_property": ["Our DFT code, r²SCAN single point (32 atoms, 5×5×5 k-mesh): 13 s on 16 vCPUs (Intel Xeon).", "Our DFT code, HSE06 single point (32 atoms, 3×3×3 k-mesh): 46 s on 16 vCPUs (Intel Xeon).", "Our DFT code, r²SCAN single point with band energies (32 atoms, 4×4×4 k-mesh, bands at 4 k-points): 21 s on 4 vCPUs (Intel Xeon).", "Our DFT code, r²SCAN DFPT Γ-point phonons, permittivity and Born charges with their ground state (32 atoms, 32 k-points, further k-points of its own for the field's response): 2.2 min on 16 vCPUs (AMD EPYC).", "pydefect, finite-size charge corrections, 20 runs: 1 to 3 s each on 4 vCPUs (AMD EPYC), summing to 41 s.", "Its runs, timed or not, include those on the perfect crystal, and any on an element, but not those behind its hull of competing phases."]}}